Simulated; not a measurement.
{"formula": "Cs2Pt", "space_group": "P6_3/mmc", "property": "refractive index and optical absorption", "method": {"name": "r²SCAN by independent particles, moved to HSE06's gap, without excitons, local fields, phonons or spin–orbit coupling", "program": "dft", "known_error": "In our tests on 54 crystals with direct gaps over 1.2 eV, it missed the refractive index measured below the gap by 3% on average, while Abbe numbers were about a quarter too high, and absorption near the edge was often only half the measured."}, "notes": ["If p, d or f levels of Pt form a band edge, spin–orbit coupling mixes them, which can brighten a weak or forbidden transition, though not one that parity forbids.", "The onsets share the error of HSE06's gap. In our tests on nine compounds of Pd, Pt or Ir without moments, none an oxide, fluoride or chloride, HSE06 missed the measured gap by 0.3 eV on average, either way.", "Coordinates of k are in the reciprocal axes of the conventional cell.", "The remaining notes are on the crystal's structure and ground state.", "A real form can lie above another if it is made at high pressure or temperature. DFT can also misrank two forms, as r²SCAN puts rutile above anatase, and hcp Co above bcc.", "In an intermetallic compound, boride, carbide or silicide of a transition metal, the gap in r²SCAN can be too wide as well as too narrow.", "With spin–orbit coupling a gap in r²SCAN is usually too narrow, so it needn't be nearer the real one than the gap without."], "caution": "Some of these results are doubtful; see the notes after them.", "structure": {"cell": {"a": 5.776, "c": 7.898}, "sites": [["Cs", "2a", 0, 0, 0], ["Cs", "2c", "1/3", "2/3", 0.25], ["Pt", "2d", "1/3", "2/3", 0.75]], "relaxed_in": "r²SCAN", "starting_structure": "a calculated one from the Materials Project"}, "values": {"refractive_index_at_long_wavelengths": 2.6, "electronic_permittivity": 6.76, "refractive_index_at_589_nm": 3.09, "refractive_index_at_589_nm_by_polarisation": {"across c": 3.1, "along c": 3.07}, "birefringence_at_long_wavelengths": 0.1, "birefringence_at_589_nm": 0.03, "abbe_number": null, "onset_of_direct_absorption_at_1_per_μm_eV": 2.59, "onset_above_band_gap_eV": 0.02, "onset_of_direct_absorption_at_10_per_μm_eV": 2.62, "direct_absorption_at_589_nm_per_μm": 0, "efficiency_of_an_ideal_solar_cell_0.5_μm_thick_by_direct_absorption_percent": 10.8}, "ground_state": {"method": "r²SCAN", "program": "dft", "energy_above_hull_meV_per_atom": 66, "magnetic_order": "none"}, "notes_on_the_results": {"notes": ["Every transition is moved up by 0.51 eV, which makes the least direct gap 2.59 eV, as in HSE06. The band gap in HSE06 is 2.57 eV, and without phonons nothing is absorbed between the two.", "The transition across r²SCAN's least direct gap, at a point near k = (0.26, 0.03, 0.43), is weak: its Kane energy 2|p|²/m is 0.75 eV, as a mean over polarisations (0.12 across c and 2.0 along c). The first transition at that point whose mean Kane energy is 1 eV or more lies 0.89 eV higher. But absorption is strong just above that gap, so the transition across the least direct gap doesn't describe the edge.", "Up to 10 eV, the mean ε₂, smoothed, has peaks of 12 at 3.0 eV, 13 at 3.6 eV and 2.1 at 8.0 eV.", "The mean index rises by 0.9729 from 656 to 486 nm, for an Abbe number of 2.1, which doesn't count, since the crystal absorbs at or near those wavelengths.", "Sunlight (AM1.5G) offers 5.4 mA/cm² above the band gap of 2.57 eV, of which a film 500 nm thick on a mirror, with no reflection at its front, absorbs 5.2. With only the radiative loss of a perfect absorber with that gap, a film's efficiency would be 10.8%.", "Spin–orbit coupling, which is left out, narrows the least direct gap by 0.36 eV, and may move the onsets by as much. A solar cell's efficiency could be far from this one.", "The remaining notes are on the crystal's structure and ground state.", "Another structure of this formula, one from our own calculations in space group Pnma, lies 35 meV per atom below the crystal."]}, "run_times": {"this_property": ["HSE06 single point with band energies (6 atoms, 48 k-points, bands at 8 k-points): 17 s on 16 vCPUs (AMD EPYC).", "r²SCAN single point with independent-particle optics, 2 runs (6 atoms, 100 k-points): 9 s (1 k-point for the optics, 24 empty bands) and 2.4 min (49 empty bands) on 4 vCPUs (AMD EPYC).", "Together these used 15 vCPU-minutes."]}}